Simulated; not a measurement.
{"fragment": "H", "formula": "H", "covered_by": "Cl*, 7 in the cell, or 7.5 a nm²", "face": "NiAl(110)", "about": "Part of a network of reactions for the thermal atomic layer deposition of NiAl on itself. The slab was cut from the crystal at rev-vdW-DF2's lattice (a = 2.881 Å), and is 6.2 Å thick, with its lowest 50% of atoms held and Al and Ni outermost. In rev-vdW-DF2 it had the lowest surface energy of 8 endings of 5 low-index faces that aren't polar, each in its smallest cell, at chemical potentials midway between those of the film's equilibria with its two neighbouring solids. In rev-vdW-DF2's tests of this slab with Cl, CO and an adatom, a finer k-mesh than the energies' moved an energy of adsorption by up to 0.02 eV (1.2%), a wider cell (where the site was the same) by 0.01 eV (1.1%), and more held layers by 0.04 eV (2.9%), where the percentages are of those energies' mean size.", "method": "Plane-wave PAW DFT in our DFT code. rev-vdW-DF2 made the structures and vibrations, from starts that learned potentials proposed, and r²SCAN+rVV10, optB88-vdW and RPBE are single points on those structures. optB88-vdW is close kin to rev-vdW-DF2, so their agreement shows little. RPBE has no dispersion, so it binds large fragments too weakly, to the slab and to each other. A star marks what is adsorbed. Energies are electronic, with no zero-point energy unless they say so. PET-MAD ran with D3 dispersion. The slab is Al32Ni32, with its lowest 32 atoms held, in a cell of 0.94 nm² by 22.5 Å, with a dipole correction. Its k-mesh is 2×2 shifted for structures and 3×3 for energies, which are extrapolated from a Gaussian smearing of 0.2 eV. Each energy had a search for lower electronic states. rev-vdW-DF2's also tested for a magnet, and the other methods have spin only where it found one. In a bond or a structure the slab's atoms are marked (s) and the layer's (l), and z is from the slab's highest atom under the layer alone. Atoms count as bonded within 1.22 times the sum of their covalent radii plus 0.1 Å, and hollows of different stacking aren't told apart. Wavenumbers are with the slab held still, so by the reduced mass the stretch of a bond to one of its atoms is too low, by up to about half where that atom is much the lighter. The layer is held still too, so the stretch of a heavy atom's bond to one of its light atoms can be several times too low. The layer's copies are spectators, and whatever the equation names is added to them. Every structure has that same count, which stay whole on the slab but are arranged anew, and its energy is taken against the layer alone, as its own search arranged it, which needn't be the lowest way. What is added can squeeze the spectators into the rest of a small cell, which can cost more than on a wide face at this coverage. Only a metal atom that is added, bare or in a complex, may bond to spectators, and not if one of its ligands is their like. Any other bond to one counts as another species, and so as another step. Whether such a layer would form, or last at a process's temperature, isn't tested here.", "the_layer_alone_in_rev-vdW-DF2": {"copies_by_their_bonds": {"Cl to 2 Al and 1 Ni": 7}}, "known_errors": ["Against 9 binding energies of H, O and small molecules on Ru, Rh and Ir, derived from measurements, the mean absolute error was 0.33 eV (29% of the mean size) in rev-vdW-DF2, 0.49 (43%) in r²SCAN+rVV10, 0.33 (29%) in optB88-vdW and 0.29 (25%) in RPBE. In rev-vdW-DF2, all of them were too strong. RPBE's error is mostly that of NH₃ and two alkanes, which it binds too weakly or not at all. In rev-vdW-DF2, 7 differences between them of over 0.2 eV (0.61 on average) were 25% off, and 100% had the right sign. So rev-vdW-DF2 missed our pass mark (0.2 eV and 25%, with differences under 50% off and 85% right in sign). Trends between faces are barely tested. No measured case had a halogen, a precursor or a large ligand, or was on Mo or a compound.", "That check is of clean faces. Among spectators only two values were checked, water's binding among O on Ru and CO's barrier to burning among O on Rh (with 0.44 of a layer, against the measured 0.5), and the mean absolute error was 0.18 eV (20% of the mean size) in rev-vdW-DF2, 0.33 (37%) in r²SCAN+rVV10, 0.18 (21%) in optB88-vdW and 0.27 (30%) in RPBE. These are too few for a pass.", "A lower arrangement may exist. A fragment that is no step's reactant has seldom had such a start.", "Of 161 random states and tops on covered faces, a search twice as long from another seed found one lower by over 0.1 eV for 29 (18%), by 1.12 eV at most, and only a higher one for 25. It found one for 1 of the 2 that had none.", "In 14 random cases with no spin in the narrower cells, VASP's r²SCAN+rVV10 gave the saddles' heights over their two ends within 0.008 eV of this program's on average (1.0% of their mean size), and 0.04 eV at worst."], "search": "The learned potential PET-MAD relaxed 56 starts, and then 32 changes to the lowest. Another learned potential relaxed the lowest again. DFT relaxed 5 of the proposed structures.", "reaction": "0.5 H2(g) → H*", "its_energy_eV": {"covered": {"rev-vdW-DF2": -0.33, "r²SCAN+rVV10": -0.45, "optB88-vdW": -0.3, "RPBE": -0.2, "range": "0.25 eV, 78% of their mean size (0.15 eV without RPBE)", "signs": "agree"}, "clean": {"rev-vdW-DF2": -0.31, "r²SCAN+rVV10": -0.45, "optB88-vdW": -0.25, "RPBE": -0.18}}, "rise_from_the_clean_face_eV": {"rev-vdW-DF2": -0.02, "r²SCAN+rVV10": 0.0, "optB88-vdW": -0.05, "RPBE": -0.03, "range": "0.05 eV, of values near zero (0.05 eV without RPBE)", "signs": "too near zero to tell"}, "in_rev-vdW-DF2": {"bonded": "H to 1 Ni", "bonded_on_the_clean_face": "H to 1 Al and 2 Ni", "bonds_to_the_slab_Å": {"H1–Ni(s)": [1.56]}, "bader_charge_e": -0.41, "work_function_eV": {"the_layer_alone": 5.04, "with_it": 5.03}, "wavenumbers_cm-1": "267 411 1594", "to_the_nearest_spectators_Å": ["H1–Cl(l) 3.47", "H1–Cl(l) 3.51", "H1–Cl(l) 3.52"], "structure_Å": "H1 0.00 0.00 1.06; Ni(s) -0.60 0.46 -0.31; Cl(l) 0.22 -3.39 1.77; Cl(l) -3.18 -1.29 1.79; Cl(l) 3.30 0.96 1.77"}, "run_times": ["a search for a fragment's layers with the learned potential PET-MAD (80 atoms): 1,263 s on 16 vCPUs (AMD EPYC).", "anneals by molecular dynamics, and relaxations with a learned potential, and not DFT (71 atoms): 109 s on one shared H100.", "relaxations with a learned potential, and not DFT, 2 runs (71 to 72 atoms): 2 s each on one shared H100.", "rev-vdW-DF2 relaxation of a slab in our DFT code, 9 runs (71 to 72 atoms): 38 to 251 s each on 16 vCPUs (AMD EPYC, Intel Xeon).", "rev-vdW-DF2 single point on a slab in our DFT code, with a search for lower electronic states, 3 runs (71 to 72 atoms): 35 to 337 s each on 16 vCPUs (AMD EPYC, Intel Xeon).", "a search for a fragment's poses with the learned potential PET-MAD (65 atoms): 31 s on 16 vCPUs (AMD EPYC).", "a search for a fragment's poses among spectators with the learned potential PET-MAD (72 atoms): 105 s on 16 vCPUs (AMD EPYC).", "r²SCAN+rVV10 single point on a slab in our DFT code, with a search for lower electronic states, 2 runs (71 to 72 atoms): 90 to 96 s each on 16 vCPUs (AMD EPYC).", "optB88-vdW single point on a slab in our DFT code, with a search for lower electronic states, 2 runs (71 to 72 atoms): 31 to 33 s each on 16 vCPUs (AMD EPYC).", "RPBE single point on a slab in our DFT code, with a search for lower electronic states, 2 runs (71 to 72 atoms): 26 to 85 s each on 16 vCPUs (AMD EPYC, Intel Xeon).", "rev-vdW-DF2 force constants of an adsorbate by finite differences in our DFT code (72 atoms): 54 s on 16 vCPUs (AMD EPYC)."]}